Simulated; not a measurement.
{"formula": "HfS3", "space_group": "P2_1/m", "property": "point defect", "of": {"defect": "S vacancy", "site": ["S", "2e", 0.6233, 0.25, 0.8301]}, "method": {"name": "HSE06 supercell at one k-point, with the atoms held where r²SCAN+rVV10 left them after a search in PBEsol, and corrected for its size", "program": "VASP 6.6.1, with our DFT code for the band gap and the permittivities, and pydefect 0.10.1 for the correction", "known_error": "Seven anion vacancies' levels were 0.5 eV from measured ones on average."}, "notes": ["VASP then ran HSE06 on one of the defect's structures and on the perfect cell, with the atoms held. Those are the states that were stable in r²SCAN or might become so, and the hybrid hasn't tested any other charge. The valence-band top is the perfect cell's highest level, moved by r²SCAN's step from its k-point to the true top, and the gap of 2.0 eV is HSE06's by our DFT code. These values leave out spin–orbit coupling, which hardly changes the ground state's gap.", "Only the nearest neighbours are listed, so longer bonds may be left out.", "The remaining notes are on the crystal's structure and ground state.", "The gap in r²SCAN+rVV10 is typically 20 to 30% too narrow, by our tests."], "values": {"host_band_gap_eV": 1.97, "stable_charges": [0], "transition_levels": []}, "structure": {"cell": {"a": 5.104, "b": 3.596, "c": 8.987, "beta": 97.43}, "sites": [["Hf", "2e", 0.2149, 0.25, 0.3453], ["S", "2e", 0.0302, 0.25, 0.8277], ["S", "2e", 0.6233, 0.25, 0.8301], ["S", "2e", 0.7377, 0.25, 0.4466]], "relaxed_in": "r²SCAN+rVV10", "starting_structure": "a calculated one from the Materials Project"}, "ground_state": {"method": "r²SCAN+rVV10", "program": "our DFT code", "energy_above_hull_meV_per_atom": 0, "magnetic_order": "none"}, "notes_on_the_results": {"notes": ["Charges from +2 to −2 were calculated, in a supercell of 48 atoms whose images lie 9.7 Å apart. There, at one k-point, VASP relaxed nine defect structures with PBEsol, and then, with r²SCAN+rVV10, the best at each charge that the defect held. A relaxation stops, often at its first step in the second functional, once it is predicted to gain under 4 meV more in the first or 8 meV in the second, and that gain is counted. One that runs out of steps may have up to 50 meV left. The size correction (after Kumagai and Oba) uses a static permittivity of 5.8 to 14.6 by axis. Of three sites it is on the one that is lowest at a charge of 0, by 0.00 and 3.31 eV in PBEsol. Its other charges were started only there, and on another site its levels may differ.", "The defect is neutral at every Fermi level, with no level found in the gap. No positive state was found to be stable in the gap. No negative state was found to be stable in the gap.", "Counting from the valence-band top, the study from r²SCAN+rVV10's energies, in the same gap, has no level in the gap.", "At a charge of 0, one S atom nearby moves 1.0 Å, to lie between two empty sites, and then has 2 Hf at 2.43 Å."]}, "run_times": {"this_property": ["Our DFT code, r²SCAN single point, 2 runs (8 atoms): 3 s (60 k-points) and 7 s (252 k-points) on 4 vCPUs (AMD EPYC).", "Our DFT code, r²SCAN single point with band energies, 4 runs (8 atoms): from 4 s (60 k-points, bands at 11 k-points) to 10 s (120 k-points, bands at 4 k-points) on 4 vCPUs, summing to 27 s.", "Our DFT code, HSE06 single point with band energies (8 atoms, 96 k-points, bands at 4 k-points): 96 s on 16 vCPUs (Intel Xeon).", "Our DFT code, r²SCAN DFPT Γ-point phonons, permittivity and Born charges with their ground state (8 atoms, 96 k-points, 640-point k-mesh for the field's response in a reduced basis): 3.9 min on 16 vCPUs (AMD EPYC).", "pydefect, finite-size charge corrections, 6 runs: 2 s each on 4 vCPUs (Intel Xeon), summing to 12 s.", "Its runs, timed or not, include those on the perfect crystal, and the semilocal search for the defect's structures."]}}